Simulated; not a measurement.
{"series": "Wet etching by H₃PO₄, with 3 further water molecules: Si–OSiH₃, with OH or NH₂ on the centre", "what_changes": "the number of NH₂ groups on the centre", "about": "These values are gathered from the members' own records, and the series may have further members that aren't given here. A pair of members is compared in the methods that have both. The methods disagree on it if two put it in opposite orders, each by more than any stated margin, and it's otherwise too close to tell if one is within that margin. Signs are counted likewise. A percentage is null where the mean size is within the margin. Agreement between methods doesn't show that they're right.", "quantities": [{"quantity": "the free-energy barrier at 25 °C, in kJ/mol, as the largest rise from the separate reactants, their complex or an intermediate", "methods_and_checks": ["Each cluster is a free molecule, whose name gives the bond that breaks after a dash, or as atoms 1 and 2 of its SMILES, and one step's rate isn't a film's etch rate. The functionals' values are def2-TZVPD single points by PySCF 2.15.1, in SMD water unless another continuum is named, on B3LYP-D4's structures, which a learned potential proposed, and with B3LYP-D4's vibrations. Any CCSD(T) is Psi4 1.11's DLPNO, with MP2's correction to the basis limit and ωB97M-V's solvation. The separate reactants are the cluster alone, and the etchant with its waters, each at 1 mol/L but for water, which is pure. Every method's barrier is along the path whose top is the lowest found by ωB97M-V, though it may start from a minimum beside that path, and every method's highest free energy is on that same path, which needn't be the lowest by the other methods. These calculations missed their check against measurements. ωB97M-V's barriers are 13 kJ/mol (17%) off on average for molecules in water, and order 49 of 53 clearly different pairs rightly, but its differences are about as far off as the measured ones are large. Against films' etch rates it's 27 kJ/mol (30%) off for Si, Ge and their compounds, and 44 (54%) too low for metals' oxides. It orders only 24 of 35 clear pairs of films rightly, and wrongly makes nitride faster than silica in dilute HF, and Ge slower than Si in H₂O₂."]}, {"quantity": "the path's highest free energy above the separate reactants at 25 °C, in kJ/mol", "methods_and_checks": ["Each cluster is a free molecule, whose name gives the bond that breaks after a dash, or as atoms 1 and 2 of its SMILES, and one step's rate isn't a film's etch rate. The functionals' values are def2-TZVPD single points by PySCF 2.15.1, in SMD water unless another continuum is named, on B3LYP-D4's structures, which a learned potential proposed, and with B3LYP-D4's vibrations. Any CCSD(T) is Psi4 1.11's DLPNO, with MP2's correction to the basis limit and ωB97M-V's solvation. The separate reactants are the cluster alone, and the etchant with its waters, each at 1 mol/L but for water, which is pure. Every method's barrier is along the path whose top is the lowest found by ωB97M-V, though it may start from a minimum beside that path, and every method's highest free energy is on that same path, which needn't be the lowest by the other methods. These calculations missed their check against measurements. ωB97M-V's barriers are 13 kJ/mol (17%) off on average for molecules in water, and order 49 of 53 clearly different pairs rightly, but its differences are about as far off as the measured ones are large. Against films' etch rates it's 27 kJ/mol (30%) off for Si, Ge and their compounds, and 44 (54%) too low for metals' oxides. It orders only 24 of 35 clear pairs of films rightly, and wrongly makes nitride faster than silica in dilute HF, and Ge slower than Si in H₂O₂."], "members": [{"member": "Si(OH)₃–OSiH₃", "ωB97M-V": 69.3, "PBE0-D3(BJ)": 68.3, "r²SCAN-D4": 65.6, "LC-ωPBE-D3(BJ)": 70.4, "CCSD(T)": 77.3, "ωB97M-V in C-PCM": 70.9}, {"member": "Si(NH₂)(OH)₂–OSiH₃", "ωB97M-V": 31.6, "PBE0-D3(BJ)": 29.9, "r²SCAN-D4": 24.5, "LC-ωPBE-D3(BJ)": 30.4, "ωB97M-V in C-PCM": 34.8}, {"member": "Si(NH₂)₂(OH)–OSiH₃", "ωB97M-V": 16.0, "PBE0-D3(BJ)": 13.0, "r²SCAN-D4": 9.6, "LC-ωPBE-D3(BJ)": 11.0, "ωB97M-V in C-PCM": 20.8}, {"member": "Si(NH₂)₃–OSiH₃", "ωB97M-V": 23.4, "PBE0-D3(BJ)": 16.0, "r²SCAN-D4": 14.2, "LC-ωPBE-D3(BJ)": 19.4, "ωB97M-V in C-PCM": 29.7}], "agreement": {"margin": 4.0, "all methods": {"on_each_member's_sign": {"agree": 4, "disagree": 0}, "on_each_pair's_order": {"agree": 5, "disagree": 0, "too_close_to_tell": 1}}, "PBE0-D3(BJ) against ωB97M-V": {"on_each_member's_sign": {"agree": 4, "disagree": 0}, "on_each_pair's_order": {"agree": 5, "disagree": 0, "too_close_to_tell": 1}, "mean_difference": -3.28, "mean_absolute_difference_as_percent_of_the_mean_size": 9.3, "mean_absolute_difference_in_changes_between_members_as_percent_of_their_mean_size": 12.2}, "r²SCAN-D4 against ωB97M-V": {"on_each_member's_sign": {"agree": 4, "disagree": 0}, "on_each_pair's_order": {"agree": 6, "disagree": 0}, "mean_difference": -6.6, "mean_absolute_difference_as_percent_of_the_mean_size": 18.8, "mean_absolute_difference_in_changes_between_members_as_percent_of_their_mean_size": 10.2}, "LC-ωPBE-D3(BJ) against ωB97M-V": {"on_each_member's_sign": {"agree": 4, "disagree": 0}, "on_each_pair's_order": {"agree": 6, "disagree": 0}, "mean_difference": -2.27, "mean_absolute_difference_as_percent_of_the_mean_size": 8.1, "mean_absolute_difference_in_changes_between_members_as_percent_of_their_mean_size": 12.6}, "ωB97M-V in C-PCM against ωB97M-V": {"on_each_member's_sign": {"agree": 4, "disagree": 0}, "on_each_pair's_order": {"agree": 6, "disagree": 0}, "mean_difference": 3.98, "mean_absolute_difference_as_percent_of_the_mean_size": 11.3, "mean_absolute_difference_in_changes_between_members_as_percent_of_their_mean_size": 9.3}}}, {"quantity": "the free energy of the whole reaction with the neutral reagent, between separate molecules with no explicit water at 25 °C, in kJ/mol", "methods_and_checks": ["Each cluster is a free molecule, whose name gives the bond that breaks after a dash, or as atoms 1 and 2 of its SMILES, and one step's rate isn't a film's etch rate. The functionals' values are def2-TZVPD single points by PySCF 2.15.1, in SMD water unless another continuum is named, on B3LYP-D4's structures, which a learned potential proposed, and with B3LYP-D4's vibrations. Any CCSD(T) is Psi4 1.11's DLPNO, with MP2's correction to the basis limit and ωB97M-V's solvation. The separate reactants are the cluster alone, and the etchant with its waters, each at 1 mol/L but for water, which is pure.", "Against eight measured equilibria, ωB97M-V's net reactions are 28 kJ/mol (109%) too favourable for the four in which HF replaces a borate's OH, and 6 (47%) off on average for the rest."], "members": [{"member": "Si(OH)₃–OSiH₃", "ωB97M-V": 12.1, "PBE0-D3(BJ)": 12.0, "r²SCAN-D4": 12.3, "LC-ωPBE-D3(BJ)": 12.2, "CCSD(T)": 12.9, "ωB97M-V in C-PCM": 11.0}, {"member": "Si(NH₂)(OH)₂–OSiH₃", "note": "The form of N[Si](O)(O)OP(=O)(O)O that is used has NH₃(Si) and O(P) in place of the named form's NH₂(Si) and OH(P), since none was found that is clearly lower by ωB97M-V.", "ωB97M-V": 0.4, "PBE0-D3(BJ)": -4.2, "r²SCAN-D4": -4.4, "LC-ωPBE-D3(BJ)": -3.6, "CCSD(T)": 0.9, "ωB97M-V in C-PCM": 10.0}, {"member": "Si(NH₂)₂(OH)–OSiH₃", "note": "The form of N[Si](N)(O)OP(=O)(O)O that is used has NH₃(Si) and O(P) in place of the named form's NH₂(Si) and OH(P), since none was found that is clearly lower by ωB97M-V.", "ωB97M-V": -16.9, "PBE0-D3(BJ)": -21.1, "r²SCAN-D4": -21.1, "LC-ωPBE-D3(BJ)": -21.5, "CCSD(T)": -15.9, "ωB97M-V in C-PCM": -6.4}, {"member": "Si(NH₂)₃–OSiH₃", "note": "The form of N[Si](N)(N)OP(=O)(O)O that is used has NH₃(Si) and O(P) in place of the named form's NH₂(Si) and OH(P), since none was found that is clearly lower by ωB97M-V.", "ωB97M-V": -27.8, "PBE0-D3(BJ)": -32.3, "r²SCAN-D4": -31.1, "LC-ωPBE-D3(BJ)": -33.9, "CCSD(T)": -26.2, "ωB97M-V in C-PCM": -14.1}], "agreement": {"margin": 4.0, "all methods": {"on_each_member's_sign": {"agree": 3, "disagree": 1}, "on_each_pair's_order": {"agree": 5, "disagree": 0, "too_close_to_tell": 1}}, "PBE0-D3(BJ) against ωB97M-V": {"on_each_member's_sign": {"agree": 3, "disagree": 0, "too_close_to_tell": 1}, "on_each_pair's_order": {"agree": 6, "disagree": 0}, "mean_difference": -3.35, "mean_absolute_difference_as_percent_of_the_mean_size": 23.4, "mean_absolute_difference_in_changes_between_members_as_percent_of_their_mean_size": 10.1}, "r²SCAN-D4 against ωB97M-V": {"on_each_member's_sign": {"agree": 3, "disagree": 0, "too_close_to_tell": 1}, "on_each_pair's_order": {"agree": 6, "disagree": 0}, "mean_difference": -3.03, "mean_absolute_difference_as_percent_of_the_mean_size": 21.9, "mean_absolute_difference_in_changes_between_members_as_percent_of_their_mean_size": 11.6}, "LC-ωPBE-D3(BJ) against ωB97M-V": {"on_each_member's_sign": {"agree": 3, "disagree": 0, "too_close_to_tell": 1}, "on_each_pair's_order": {"agree": 6, "disagree": 0}, "mean_difference": -3.65, "mean_absolute_difference_as_percent_of_the_mean_size": 25.9, "mean_absolute_difference_in_changes_between_members_as_percent_of_their_mean_size": 14.0}, "CCSD(T) against ωB97M-V": {"on_each_member's_sign": {"agree": 3, "disagree": 0, "too_close_to_tell": 1}, "on_each_pair's_order": {"agree": 6, "disagree": 0}, "mean_difference": 0.975, "mean_absolute_difference_as_percent_of_the_mean_size": 6.8, "mean_absolute_difference_in_changes_between_members_as_percent_of_their_mean_size": 2.6}, "ωB97M-V in C-PCM against ωB97M-V": {"on_each_member's_sign": {"agree": 3, "disagree": 0, "too_close_to_tell": 1}, "on_each_pair's_order": {"agree": 5, "disagree": 0, "too_close_to_tell": 1}, "mean_difference": 8.18, "mean_absolute_difference_as_percent_of_the_mean_size": 61.0, "mean_absolute_difference_in_changes_between_members_as_percent_of_their_mean_size": 33.1}}}]}